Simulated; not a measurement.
{"formula": "Li6UO6", "space_group": "R-3m", "property": "Seebeck coefficient against doping and temperature", "of": {"carriers": "electrons"}, "method": {"name": "Boltzmann equation at a constant relaxation time, on r²SCAN's bands with spin–orbit coupling", "program": "The DFT code and BoltzTraP2 26.3.1", "known_error": "In our only tests with gaps over 1 eV in r²SCAN, on three oxides and TiCoSb, whose gaps reach 2.2 eV, it fell short of all 14 measured coefficients, typically by a third."}, "notes": ["Each mass is that of one parabolic band with as many electrons and the same conductivity or Seebeck coefficient.", "The values without an axis are for grains of all orientations side by side.", "While one sign of carrier conducts, the coefficient depends on how the relaxation time changes with energy, and not on its length. The second set of values has scattering in proportion to the density of states, which in doped crystals missed measurements by more, nearly always falling short, and sometimes had the wrong sign.", "Doping only moves the Fermi level in the static crystal's bands, which is crude at 10²¹ per cm³. Phonon drag and polarons are left out, and whether the crystal can be so doped or so heated isn't calculated.", "The remaining notes are on the crystal's structure and ground state.", "Where empty 5f levels set the gap, that in r²SCAN can be far narrower than a hybrid functional's, and we haven't tested it against measurement.", "With spin–orbit coupling a gap in r²SCAN is usually too narrow, so it needn't be nearer the real one than the gap without."], "caution": "Some of these results are doubtful; see the notes after them.", "values": {"net_doping_per_cm3": [1e+18, 1e+19, 1e+20, 1e+21], "seebeck_coefficient_microvolt_per_K": {"300 K": [-807, -608, -409, -206], "600 K": [-814, -615, -416, -212], "900 K": [-795, -617, -418, -214]}, "seebeck_coefficient_with_scattering_by_density_of_states_microvolt_per_K": {"300 K": [-787, -589, -390, -186], "600 K": [-804, -606, -407, -203], "900 K": [-502, -608, -412, -208]}, "seebeck_coefficient_by_axis_microvolt_per_K": {"a": {"300 K": [-806, -607, -408, -204], "600 K": [-813, -615, -416, -211], "900 K": [-798, -617, -418, -214]}, "c": {"300 K": [-810, -612, -413, -209], "600 K": [-816, -618, -419, -214], "900 K": [-790, -619, -420, -216]}}, "conductivity_over_relaxation_time_1e18_per_ohm_m_s": {"300 K": [8.9e-05, 0.00089, 0.0088, 0.08], "600 K": [4.2e-05, 0.00042, 0.0042, 0.039], "900 K": [2.8e-05, 0.00028, 0.0027, 0.025]}, "conductivity_over_relaxation_time_by_axis_1e18_per_ohm_m_s": {"a": {"300 K": [9.8e-05, 0.00098, 0.0097, 0.089], "600 K": [4.6e-05, 0.00046, 0.0046, 0.042], "900 K": [3e-05, 0.0003, 0.003, 0.028]}, "c": {"300 K": [7e-05, 0.0007, 0.0069, 0.064], "600 K": [3.4e-05, 0.00034, 0.0034, 0.031], "900 K": [2.3e-05, 0.00022, 0.0022, 0.021]}}, "fermi_level_above_the_conduction_band_bottom_eV": {"300 K": [-0.22, -0.16, -0.1, -0.04], "600 K": [-0.47, -0.35, -0.23, -0.11], "900 K": [-0.71, -0.53, -0.36, -0.17]}, "conductivity_mass_in_electron_masses": {"300 K": [320, 320, 320, 350], "600 K": [670, 670, 670, 730], "900 K": [1000, 1000, 1000, 1100]}, "seebeck_mass_in_electron_masses": {"300 K": [11, 11, 11, 10], "600 K": [6.0, 6.0, 5.9, 5.3], "900 K": [4.1, 4.0, 4.0, 3.6]}, "highest_power_factor_over_relaxation_time_1e10_W_per_m_K2_s": {"300 K": 0.34, "600 K": 0.17, "900 K": 0.12}, "doping_at_that_power_factor_per_cm3": {"300 K": 1e+21, "600 K": 1e+21, "900 K": 1e+21}, "seebeck_coefficient_at_that_power_factor_microvolt_per_K": {"300 K": -206, "600 K": -212, "900 K": -214}, "gap_of_these_bands_eV": 2.03}, "structure": {"cell": {"a": 8.368, "c": 7.353}, "sites": [["Li", "18f", 0.3551, 0, 0], ["U", "3a", 0, 0, 0], ["O", "18h", 0.1241, 0.8759, 0.1456]], "relaxed_in": "r²SCAN", "starting_structure": "a calculated one from the Materials Project"}, "ground_state": {"method": "r²SCAN", "program": "dft", "energy_above_hull_meV_per_atom": 0, "magnetic_order": "none"}, "notes_on_the_results": {"notes": ["The undoped crystal's own electrons and holes change the coefficient by 10 μV/K or more up to 10¹⁸ per cm³ at 900 K, and the second set's often at heavier doping and lower temperature too. Those values hang on the gap, and on giving electrons and holes the same relaxation time. r²SCAN usually makes a gap too narrow. HSE06 gives these bands a gap of 3.70 eV.", "The electrons are so heavy that they may hop rather than move in bands, which the calculation assumes.", "The bands have a gap of 2.03 eV, against a gap of 2.39 eV without spin–orbit coupling. r²SCAN puts empty f bands too low and filled ones too high, so these results would be unreliable if the narrow f bands of U lay near a band edge, which this calculation doesn't tell.", "Within 0.3 eV of their bottom, the conduction bands have minima at the zone-boundary point k = (0, 1, 0.5) (one valley). Here k is in the reciprocal axes of the conventional cell. Valleys with a barrier of under 15 meV between them count as one. Where two bands cross, the interpolation can make the crossing look like a valley.", "The electrons are so heavy that their band is probably the f band of U, so these values are unreliable.", "The sums count the calculated bands' states within 1.2 eV of the band edges, with BoltzTraP2's limit on the Fermi function's argument (fd._FD_XMAX) set to 60. For the second set, our script finds the mean squared velocity at each energy in bins of 0.005 meV, on up to eight randomly shifted k-meshes.", "BoltzTraP2 interpolated the bands from 55 k-points that symmetry leaves distinct, and misses further points near the edges by about 1 meV. As a check, the sums were repeated with those further points in the interpolation, with other random shifts. That changes the given tables of Seebeck coefficients and conductivities by 1% or less, with a coefficient's size taken as at least 86 μV/K and at most 500.", "The highest power factor is sought among the dopings of 10¹⁷ to 10²¹ per cm³ that give the coefficient the carriers' own sign, and leave the Fermi level within 0.5 eV of the gap. At 300, 600 and 900 K it is still rising at one of those limits."]}, "run_times": {"this_property": ["r²SCAN+SOC single point with band energies, 2 runs (13 atoms, 80 k-points): 8 s (bands at 35 k-points) and 9 s (bands at 44 k-points) on 16 vCPUs (Intel Xeon).", "BoltzTraP2, band interpolation and Boltzmann transport, 2 runs (13 atoms, 9 bands): 20 s (79 irreducible k-points) and 23 s (55 irreducible k-points) on 4 vCPUs (Intel Xeon).", "BoltzTraP2, band interpolation and search for valleys (13 atoms, 9 bands, 55 irreducible k-points): 2 s on 4 vCPUs (AMD EPYC).", "Together these used 7.5 vCPU-minutes."]}}